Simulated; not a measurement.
{"formula": "NiCu4Zn", "space_group": "C2/m", "property": "optical response and colour of a metal", "method": {"name": "r²SCAN", "program": "dft", "known_error": "In our tests on 21 metals, its reflectance near 633 nm missed the measured one by 4 percentage points in the median, but by 19 to 28 in copper, TiN and AuAl₂, and in an earlier test by 38 in VN."}, "notes": ["The spectrum is that of independent particles, without local fields or spin–orbit coupling. The free electrons' damping isn't calculated, but taken as 0.1 eV. The transitions between bands are smeared by 0.1 eV, and their lifetimes, which would smooth peaks and dips, are left out.", "A reflectance is a flat surface's at normal incidence, and the colour is that of its mirror reflection in daylight. They and ε are means over polarisations. The film is free-standing and has that mean ε, and the sunlight is AM1.5G. The sphere is far smaller than the wavelength, and a value for a range is a mean over photon energy.", "r²SCAN puts the filled d bands of Cu too high, so any transitions from them begin too low, in a true metal by some tenths of an eV.", "The lowest plasmon is taken as the first energy at which ε₁ rises through zero with an ε₂ under 2, or under 5 if that zero is sharp. The strongest peak of energy loss can lie far higher. Over 8 eV ε₁ often grazes zero, so the plasmon can be many eV wide, and another zero could have counted. Its energy hasn't been tested against measurement."], "values": {"unscreened_plasma_energy_of_free_electrons_eV": 6.84, "least_unscreened_plasma_energy_over_polarisations_eV": 6.43, "polarisation_of_plasmon_and_onset": "none, as they are those of the mean ε", "lowest_plasmon_eV": 10.68, "interband_onset_eV": null, "reflectance_percent": {"450 nm": 62, "550 nm": 66, "633 nm": 67, "650 nm": 67}, "permittivity_at_633_nm": {"ε1": -12, "ε2": 18}, "interband_ε2": {"0.5 eV": 57, "0.75 eV": 20, "1 eV": 17, "1.25 eV": 17, "1.5 eV": 16, "2 eV": 17, "3 eV": 7.7, "5 eV": 7.2}, "plasmonic_quality_−ε1/ε2_at_633_nm": 0.64, "colour_CIELAB": {"L*": 85, "a*": -1, "b*": 3, "C*": 3}, "sunlight_absorbed_by_an_opaque_piece_percent": 28, "daylight_through_a_10_nm_film_percent": 26, "width_of_hyperbolic_range_eV": 0.0, "absorption_of_a_small_sphere_in_water_um2_per_um3": {"400 to 700 nm": 20, "700 to 1350 nm": 4.4}, "mean_interband_ε2_from_800_to_2500_nm": 21}, "structure": {"cell": {"a": 4.394, "b": 7.615, "c": 4.387, "beta": 109.75}, "sites": [["Ni", "2a", 0, 0, 0], ["Cu", "4g", 0, 0.3312, 0], ["Cu", "4h", 0, 0.1653, 0.5], ["Zn", "2d", 0, 0.5, 0.5]], "relaxed_in": "r²SCAN", "starting_structure": "a calculated one from the Alexandria database"}, "ground_state": {"method": "r²SCAN", "program": "dft", "energy_above_hull_meV_per_atom": 43, "magnetic_order": "none"}, "notes_on_the_results": {"notes": ["The free electrons' plasma energy is 6.84 eV (7.0 along b, 7.0 at 29° from a and 6.4 at 49° from c). The mean ε₁ first rises through zero at 4.69 eV, but with an ε₂ of 6.4 that is too damped to count as a plasmon. The lowest zero that is sharp, or has little loss, is the plasmon at 10.68 eV.", "Up to 8 eV, the mean ε₂ of the transitions between bands has a local peak of 7.7 at 5.3 eV. It is already over 1 at 0.3 eV, the lowest energy that is looked at, so no onset is given. A clear window, in which it stays under 1 just above the plasmon, is looked for only where the plasmon lies under 5 eV.", "At 633 nm, depending on the polarisation, the reflectance runs from 66 to 69%, a contrast of 4 points by the unrounded values.", "The absorption of a small sphere of it in water has no strong, clear peak between 0.5 and 5 eV, but rises to 62 μm² per μm³ by 5 eV. The sphere's plasmon needs ε₁ near −3.5 and a small ε₂.", "From 4.60 eV to 4.91 eV, ε₁ is negative for one polarisation and positive for another, and that is the widest of several such stretches. But to count as hyperbolic it has to be larger in size than ε₂ in both, and no such range is 0.05 eV wide. Within that stretch it comes nearest at 4.72 eV, where ε is −0.43 + 6.6i at 55° from c and 0.35 + 6.6i at 35° from a."]}, "run_times": {"this_property": ["r²SCAN single point with independent-particle optics (6 atoms, 840 k-points, 210-point k-mesh for the optics, 84 bands, k·p interpolation between the k-points): 85 s on 4 vCPUs (AMD EPYC)."]}}